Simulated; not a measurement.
{"property": "segregation of a dopant, solute or vacancy to a planar fault", "host": "Ag", "host_structure": "fcc", "fault": "intrinsic stacking fault on (1 1 1)", "guest": "Fe on a site of Ag", "series": ["Guests on sites of Ag at the intrinsic stacking fault on (1 1 1) in fcc Ag"], "definition": "A segregation energy is that of the cell with the guest at a site, less that with it at the reference, 13.0 Å from the fault's middle. A negative one means that the fault binds the guest.", "method": "r²SCAN, with plane waves and PAW, in a fixed periodic cell of 132 sites, in which the faults lie 26 Å apart and the guest 10.1 Å from its images. The learned potential PET-MAD, which knows no charge, relaxed 15 starts, with the guest or its neighbours pushed off each site. r²SCAN relaxed every atom, from each ideal site, keeping each start's symmetry. The plane waves faded out smoothly about a cutoff of 510 eV, with Gaussian smearing of 0.2 eV, and energies are taken to zero width. It was relaxed on 4×4×1 k-points, and its energy is on 6×6×2. The DFT code's search for lower electronic states ran on each final structure, on the coarser mesh, and included magnetic ones. PBEsol and RPBE repeated the main sites as single points on r²SCAN's structures, at 390 and 390 eV. The structures were scaled by 0.988 for PBEsol and 1.026 for RPBE, which brings the pure host to that functional's own volume. There is no spin–orbit coupling, and no vibration or temperature. Neighbours are listed out to 3.54 Å, or to 1.22 times the nearest one's distance if that is more.", "known_errors": "No segregation energy has been checked directly. The changes that they imply in an intrinsic fault's energy missed their check against four measured alloys of Cu and Ag, with 5 to 10% of solute: all fell, as measured, but the median error was 75% (8 mJ/m²), and the three of Cu fell too far. Wider or longer cells, or denser k-meshes, moved the energies of ten substitutional solutes in nonmagnetic elemental metals by 0.005 eV (5%) on average, and at most by 0.02. Larger cells weren't tried in compounds. A search with three times the starts and no symmetry changed one of 13 cases drawn at random, none of them an interstitial, by over 0.01 eV. That was Ni in TiN, by 0.06, which can leave its site in several directions. A metal's expansion is an estimate, corrected by the finer mesh's stress and a guessed stiffness, and can differ by 0.05 Å from its relaxed structure's.", "doubts": ["Some of these results are doubtful; see the notes after them."], "segregation_energy_on_the_site_nearest_the_fault's_middle_eV": {"r2SCAN": 0.02, "PBEsol": 0.048, "RPBE": 0.019}, "agreement": "The methods agree on the sign. They span 0.029, or 100% of their mean size.", "lowest_site_near_the_fault": {"height_ang": -3.56, "segregation_energy_eV": {"r2SCAN": -0.002, "PBEsol": 0.008, "RPBE": -0.002}}, "sites": [{"height_ang": -1.19, "segregation_energy_eV": {"r2SCAN": 0.02, "PBEsol": 0.048, "RPBE": 0.019}, "r2SCAN": {"without_the_guest": {"stacking": "hexagonal", "neighbours_ang": "9 Ag at 2.904, 3 Ag at 2.910", "bader_charge_e": 0.0}, "neighbours_ang": "6 Ag at 2.862, 6 Ag at 2.881", "move_off_the_site_ang": 0.0, "bader_charge_e": 0.5, "moment_muB": 3.16}}, {"height_ang": -3.56, "segregation_energy_eV": {"r2SCAN": -0.002, "PBEsol": 0.008, "RPBE": -0.002}, "r2SCAN": {"without_the_guest": {"stacking": "cubic", "neighbours_ang": "12 Ag at 2.904", "bader_charge_e": 0.0}, "neighbours_ang": "6 Ag at 2.864, 6 Ag at 2.874", "move_off_the_site_ang": 0.0, "bader_charge_e": 0.5, "moment_muB": 3.16}}, {"height_ang": -5.93, "segregation_energy_eV": {"r2SCAN": 0.003}, "r2SCAN": {"without_the_guest": {"stacking": "cubic", "neighbours_ang": "12 Ag at 2.903", "bader_charge_e": 0.0}, "neighbours_ang": "6 Ag at 2.860, 6 Ag at 2.880", "move_off_the_site_ang": 0.0, "bader_charge_e": 0.5, "moment_muB": 3.16, "segregation_on_the_coarser_mesh_eV": 0.002}}, {"height_ang": -10.67, "segregation_energy_eV": {"r2SCAN": 0.001}, "r2SCAN": {"without_the_guest": {"stacking": "cubic", "neighbours_ang": "12 Ag at 2.903", "bader_charge_e": 0.0}, "neighbours_ang": "6 Ag at 2.859, 6 Ag at 2.880", "move_off_the_site_ang": 0.0, "bader_charge_e": 0.5, "moment_muB": 3.16, "segregation_on_the_coarser_mesh_eV": 0.0}}, {"height_ang": 13.04, "role": "the reference", "stands_at_eV": 0.0, "r2SCAN": {"without_the_guest": {"stacking": "cubic", "neighbours_ang": "12 Ag at 2.903", "bader_charge_e": 0.0}, "neighbours_ang": "6 Ag at 2.859, 6 Ag at 2.880", "move_off_the_site_ang": 0.0, "bader_charge_e": 0.5, "moment_muB": 3.16}}], "change_in_the_fault's_energy_for_each_percent_of_those_sites_mJ_per_m2": {"about": "It's an estimate for dilute guests spread at random, with no segregation. One part sums the energies on the 6 atomic planes of Ag nearest the fault, and is uncertain by about 0.7, from the reference alone. The other is from the fault's own stress, as each per cent changes the lattice by −0.065%, taken as alike along all axes.", "r2SCAN": 0.8, "its_parts": {"from_the_sites": 0.9, "from_the_lattice": -0.2}}, "relaxation_volume_at_the_reference_from_the_cell's_pressure_r2SCAN_ang3": -3.4, "clean_fault_r2SCAN": {"energy_mJ_per_m2": 18.7, "expansion_along_the_normal_ang": 0.02, "volume_for_each_site_ang3": 17.3}, "perfect_crystal_r2SCAN": {"space_group": "Fm-3m (225)", "unstrained_cell_to_which_the_indices_refer": {"a_ang": 4.105, "b_ang": 4.105, "c_ang": 4.105, "alpha": 90.0, "beta": 90.0, "gamma": 90.0}, "bulk_modulus_at_fixed_shape_and_sites_GPa": 103}, "structures_r2SCAN": {"about": "The atoms are those nearest the guest, in Å from it, with z along the fault's normal.", "cell_ang": [[8.708, -5.028, 0.0], [0.0, 10.055, 0.0], [0.0, 0.0, 26.087]], "at_a_height_of_-1.19_ang": ["Fe 0.000 0.000 0.000", "Ag 1.429 2.480 -0.002", "Ag 2.862 -0.002 -0.002", "Ag -1.433 -2.478 -0.002", "Ag 1.433 -2.478 -0.002", "Ag -2.862 -0.002 -0.002", "Ag -1.429 2.480 -0.002", "Ag 1.435 0.828 -2.355", "Ag 0.000 -1.657 -2.355", "Ag -1.435 0.829 -2.355", "Ag 1.435 0.829 2.356", "Ag 0.000 -1.657 2.356", "Ag -1.435 0.829 2.356", "Ag -2.907 -1.678 -2.376", "Ag -2.907 -1.678 2.375", "Ag 2.907 -1.678 -2.376", "Ag 2.907 -1.678 2.375", "Ag 0.000 3.357 -2.376", "Ag 0.000 3.357 2.375", "Ag 0.000 0.000 4.751", "Ag 2.898 3.349 2.370", "Ag 4.349 0.835 2.370", "Ag -1.451 -4.184 2.370", "Ag 1.451 -4.184 2.370", "Ag -4.349 0.835 2.370", "Ag -2.898 3.349 2.370", "Ag 2.898 3.349 -2.371", "Ag 4.350 0.835 -2.371", "Ag -1.452 -4.185 -2.371", "Ag 1.452 -4.185 -2.371"], "at_the_reference": ["Fe 0.000 0.000 0.000", "Ag 1.437 0.830 -2.329", "Ag -1.437 -0.830 2.329", "Ag 1.437 -0.830 2.329", "Ag 0.000 -1.659 -2.329", "Ag 0.000 1.659 2.329", "Ag -1.437 0.830 -2.329", "Ag 1.440 2.494 0.000", "Ag 2.880 0.000 0.000", "Ag -1.440 -2.494 0.000", "Ag 1.440 -2.494 0.000", "Ag -2.880 0.000 0.000", "Ag -1.440 2.494 0.000", "Ag 2.907 1.678 2.368", "Ag -2.907 -1.678 -2.368", "Ag 0.000 -3.356 2.368", "Ag 2.907 -1.678 -2.368", "Ag -2.907 1.678 2.368", "Ag 0.000 3.356 -2.368", "Ag 1.449 0.837 4.721", "Ag -1.449 -0.837 -4.721", "Ag 0.000 -1.673 4.721", "Ag 1.449 -0.837 -4.721", "Ag -1.449 0.837 4.721", "Ag 0.000 1.673 -4.721", "Ag -4.352 -0.836 2.367", "Ag 2.900 3.351 -2.367", "Ag -2.900 -3.351 2.367", "Ag 4.352 0.836 -2.367", "Ag -1.452 -4.187 -2.367"]}, "notes_on_the_results": {"doubts": ["In r²SCAN the DFT code warned of lowered_symmetry.", "In RPBE the DFT code warned of lowered_symmetry."]}, "run_times": ["r²SCAN relaxation of the perfect crystal, in the DFT code (1 atoms): 11 s on 8 vCPUs (AMD EPYC).", "r²SCAN relaxation of a fault, with single points of it and of the perfect crystal, in the DFT code (11 atoms): 228 s on 16 vCPUs (AMD EPYC).", "a search of a guest's sites and forms on the learned potential PET-MAD (132 atoms): 35 s on 16 vCPUs (Intel Xeon).", "r²SCAN runs of the wide cell without a guest, in the DFT code, 2 runs (132 atoms): 109 to 190 s each on 16 vCPUs (AMD EPYC, Intel Xeon Platinum 8488C).", "r²SCAN relaxation and single point of a guest at one site, in the DFT code, 3 runs (132 atoms): 1,642 to 4,315 s each on 16 vCPUs (AMD EPYC, Intel Xeon).", "r²SCAN relaxation and single point of a guest at one site, in the DFT code, 2 runs (132 atoms): 138 to 174 s each on one H100.", "PBEsol search for the perfect crystal's volume, in the DFT code (1 atoms): 5 s on 8 vCPUs (AMD EPYC).", "PBEsol single points on r²SCAN's structures, in the DFT code, 3 runs (132 atoms): 425 to 737 s each on 16 vCPUs (AMD EPYC 9755, Intel Xeon).", "RPBE search for the perfect crystal's volume, in the DFT code (1 atoms): 6 s on 8 vCPUs (AMD EPYC).", "RPBE single points on r²SCAN's structures, in the DFT code, 2 runs (132 atoms): 916 to 4,667 s each on 16 vCPUs (Intel Xeon).", "RPBE single points on r²SCAN's structures, in the DFT code (132 atoms): 131 s on one H100."]}